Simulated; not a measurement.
{"formula": "Pd3AuBi2Sb6", "space_group": "R-3", "property": "electric field gradients and quadrupole couplings", "method": {"name": "r²SCAN", "program": "our DFT code", "known_error": "In our tests on 74 crystals, 83 quadrupole couplings of various elements lay typically 10% from the measured ones, and within 25% four times in five, though small ones can be far off."}, "notes": ["The gradients are for atoms at rest. Vzz is the tensor's principal value of largest size. A coupling is the size of eQVzz/h, for the isotope's tabulated quadrupole moment Q (Stone, IAEA, INDC(NDS)-0833, 2021, and for Bi arXiv:2503.19488). The gradients are calculated with harder PAW data than usual, which can change the gradients at elements other than Bi by about a tenth.", "Spin–orbit coupling is left out, which can move the gradients at and beside Au, Bi and Sb. In our tests it moved some heavy elements' by next to nothing, and Bi's in Bi₂Se₃ by over half.", "The gradient at Pd is what is left of large parts that cancel. In our repeats of gradients over 0.3 × 10²¹ V/m² that passed our other checks, our DFT code's and VASP's sizes differed by over a quarter at 3 of 36 sites of Pd and 12 of 55 of Pt."], "caution": "Some of these results are doubtful; see the notes after them.", "structure": {"cell": {"a": 9.467, "c": 11.271}, "sites": [["Pd", "9d", 0.5, 0, 0.5], ["Au", "3b", 0, 0, 0.5], ["Bi", "6c", 0, 0, 0.1326], ["Sb", "18f", -0.0007, 0.2562, 0.6265]], "relaxed_in": "r²SCAN", "starting_structure": "a calculated one, made by putting other elements into a structure from the Materials Project or the Crystallography Open Database and relaxing it with the learned potential PET-OMat"}, "values": {"sites": {"Pd": {"Vzz_1e21_V_per_m2": -1.59, "asymmetry": 0.22, "isotope": "105Pd", "quadrupole_coupling_size_MHz": 25.4, "highest_NQR_line_MHz": 7.55}, "Au": {"Vzz_1e21_V_per_m2": null}, "Bi": {"Vzz_1e21_V_per_m2": 2.85, "asymmetry": 0.0, "Vzz_axis": "along c (towards a neighbouring Bi)", "isotope": "209Bi", "quadrupole_coupling_size_MHz": 29.1, "highest_NQR_line_MHz": 4.85}, "Sb": {"Vzz_1e21_V_per_m2": -8.29, "asymmetry": 0.91, "isotope": "121Sb", "quadrupole_coupling_size_MHz": 109, "highest_NQR_line_MHz": 29.2}}}, "ground_state": {"method": "r²SCAN", "program": "our DFT code", "energy_above_hull_meV_per_atom": 25, "magnetic_order": "none"}, "notes_on_the_results": {"notes": ["In 10²¹ V/m², Vzz comes out as −0.33 (asymmetry 0.00) at Au. That isn't given as a value, since it changes much with the k-points.", "At Bi, a coarser mesh of k-points changes the gradient by 15%.", "By Löwdin's projections, Bi's p orbital along the axis of Vzz holds 0.99 electrons, and the two across it 1.08 each on average. These counts move charge from anions to cations, so they compare only between sites with like neighbours, and to about 0.03 electron. In our tests an imbalance of under 0.2 electron followed the gradient poorly.", "At Pd and Sb, a coarser mesh of k-points may change the gradient by up to a quarter, or by 0.04 × 10²¹ V/m² where it is small.", "Where the asymmetry is near 1, Vzz's sign and axis say little."]}, "run_times": {"this_property": ["Our DFT code, r²SCAN single point with electric field gradients, 2 runs (12 atoms, 800 eV cutoff): 19 s (324 k-points) and 65 s (686 k-points) on 16 vCPUs (AMD EPYC).", "Our DFT code, r²SCAN single point (12 atoms, 324 k-points): 18 s on 16 vCPUs (AMD EPYC).", "Together these used 27 vCPU-minutes."]}}